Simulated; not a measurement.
{"formula": "CaNi2O(PO4)2", "space_group": "Pnma", "property": "magnetic ground state among collinear orders", "method": {"name": "r²SCAN+U (U = 2.4 eV on Ni)", "program": "dft", "known_error": "On oxides and halides with a U in our tests, it told rightly whether a magnet has a net moment or is an antiferromagnet in 158 of 184, missed measured ordered moments by 0.3 μB on average, and gave an order to 10 of 11 that really have none. Its competing phases and elements may have used any of our builds. Put on one zero, their energies agreed within 0.13 meV per atom in nine of ten, but about one magnetic run in fifty ended in another state."}, "notes": ["The moments are spins alone, and a site's is that within a sphere whose radius is about 0.4 of its atom's shortest bond.", "A label such as Ni1 counts that element's sites, in the structure's order.", "The polarisation is averaged over about 0.1 eV."], "caution": "Some of these results are doubtful; see the notes after them.", "structure": {"cell": {"a": 13.634, "b": 6.451, "c": 7.208}, "sites": [["Ca", "4c", 0.2109, 0.25, 0.1185], ["Ni", "4a", 0, 0, 0], ["Ni", "4c", 0.1181, 0.25, 0.6565], ["P", "4c", 0.303, 0.25, 0.5947], ["P", "4c", 0.4382, 0.25, 0.1337], ["O", "4c", -0.0058, 0.25, 0.548], ["O", "4c", 0.0548, 0.25, 0.8819], ["O", "4c", 0.2176, 0.25, 0.452], ["O", "4c", 0.2435, 0.25, 0.779], ["O", "4c", 0.5068, 0.25, 0.304], ["O", "8d", 0.1339, 0.557, 0.0804], ["O", "8d", 0.1333, 0.5643, 0.6445]], "relaxed_in": "r²SCAN+U (U = 2.4 eV on Ni)", "starting_structure": "a calculated one from the Materials Project"}, "values": {"magnetic_order": "ferromagnetic", "kind_of_order_is_decided_in_this_method": false, "net_moment_μB_per_formula_unit": 2.0, "magnetisation_T": 0.15, "site_moments_μB": {"Ni1": 1.4, "Ni2": 1.0, "O1": -0.04, "O2": -0.29, "O4": -0.05, "O5": 0.04, "O7": -0.04}, "spin_polarisation_at_fermi_level_percent": 100, "whole_band_gap_of_the_insulating_spin_eV": 2.76, "list_of_orders": [{"order": "parallel spins", "energy_meV_per_magnetic_atom": 0}, {"order": "spins opposed in none of the Ni1–Ni1 pairs at 3.23 Å, none of the Ni1–Ni2 pairs at 3.37 Å, none of the Ni2–Ni2 pairs at 5.09 Å and all of the Ni1–Ni2 pairs at 5.57 Å", "energy_meV_per_magnetic_atom": 1.2}, {"order": "spins opposed in none of the Ni1–Ni1 pairs at 3.23 Å, none of the Ni1–Ni2 pairs at 3.37 Å, all of the Ni2–Ni2 pairs at 5.09 Å and half of the Ni1–Ni2 pairs at 5.57 Å", "energy_meV_per_magnetic_atom": 2.7}, {"order": "spins opposed in all of the Ni1–Ni1 pairs at 3.23 Å, half of the Ni1–Ni2 pairs at 3.37 Å, none of the Ni2–Ni2 pairs at 5.09 Å and half of the Ni1–Ni2 pairs at 5.57 Å", "energy_meV_per_magnetic_atom": 54}]}, "ground_state": {"method": "r²SCAN+U", "program": "dft", "energy_above_hull_meV_per_atom": 85}, "notes_on_the_results": {"notes": ["By their coarse meshes of k-points, the list's energies can be several meV off.", "The magnetic order is undecided, since the lowest states are too close to rank with confidence. One of them has opposed spins and no net moment, and the values are for another.", "This is the lowest state found from 34 collinear starts. The list's distances and energies, per Ni, are from rougher runs with fewer k-points, on the structure relaxed from parallel spins. With the full k-points, and relaxed only where that promised a gain, the best other state lies 0.7 meV per Ni higher. The list leaves out further states, from +8.9 up.", "The electrons with a U may settle in several states, and this is the lowest that a search found in this cell.", "The ground state's Fermi level lies about 1.2 eV below a gap of about 1.2 eV, with 8 holes between them for every 56 atoms. It is a half-metal, with its gap in the minority spin.", "The crystal comes out as a metal with its U, which suits insulators: a U favours moments, and an order of charges or orbitals that would open a gap can be missed."]}}